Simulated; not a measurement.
{"formula": "NbRuGe", "space_group": "Pnma", "property": "Bader charges", "method": {"name": "r²SCAN, with Bader's analysis of the density", "program": "our DFT code", "known_error": "In our tests on over 100 crystals, our DFT code's and VASP's mean charges of an element differed by 0.01 e in the median, and by about 0.3 e at most, in perchlorates, where our DFT code's match a calculation with all the electrons."}, "notes": ["A Bader charge is not an oxidation state: in a salt it's usually smaller, and in an alloy it also counts how the atoms share the space.", "Our own script averages the atoms' charges, and gives any maximum of the density on a bond between two like atoms of a non-metal or metalloid to those atoms.", "Electrons between the atoms, as in an electride, count as an atom's unless the density has a maximum there."], "structure": {"cell": {"a": 6.357, "b": 3.958, "c": 7.378}, "sites": [["Nb", "4c", 0.0215, 0.25, 0.1913], ["Ru", "4c", 0.1479, 0.25, 0.5618], ["Ge", "4c", 0.2635, 0.25, 0.881]], "relaxed_in": "r²SCAN", "starting_structure": "a calculated one, made by putting other elements into a structure from the Materials Project or the Crystallography Open Database and relaxing it with the learned potential PET-OMat"}, "values": {"mean_charges_e": {"Nb": 1.23, "Ru": -0.75, "Ge": -0.48}, "mean_basin_volumes_Å3": {"Nb": 14.3, "Ru": 17.1, "Ge": 15.1}}, "ground_state": {"method": "r²SCAN", "program": "our DFT code", "energy_above_hull_meV_per_atom": 12, "magnetic_order": "none"}, "notes_on_the_results": {"notes": ["The remaining notes are on the crystal's structure and ground state.", "The crystal lies 12 meV per atom above another structure of this formula, one built by analogy with a form of NbRuSi, in space group Ima2."]}, "run_times": {"this_property": ["Our DFT code, r²SCAN single point with Bader charges (12 atoms, 480 k-points): 38 s on 4 vCPUs (AMD EPYC)."]}}